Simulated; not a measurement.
{"formula": "Ag2Au9Ga", "space_group": "P4/mmm", "property": "Bader charges", "method": {"name": "r²SCAN, with Bader's analysis of the density", "program": "our DFT code", "known_error": "In our tests on over 100 crystals, our DFT code's and VASP's mean charges of an element differed by 0.01 e in the median, and by about 0.3 e at most, in perchlorates, where our DFT code's match a calculation with all the electrons."}, "notes": ["Sites are numbered by element in the order of the structure's list, and are given only where an element's atoms differ by 0.05 e or more.", "A Bader charge is not an oxidation state: in a salt it's usually smaller, and in an alloy it also counts how the atoms share the space.", "Our own script averages the atoms' charges, and gives any maximum of the density on a bond between two like atoms of a non-metal or metalloid to those atoms.", "Electrons between the atoms, as in an electride, count as an atom's unless the density has a maximum there.", "The values leave out spin–orbit coupling."], "values": {"mean_charges_e": {"Ag": 0.29, "Au": -0.15, "Ga": 0.73}, "charges_of_unlike_sites_e": {"Au1": -0.21, "Au2": -0.1, "Au3": -0.1, "Au4": -0.17}, "mean_basin_volumes_Å3": {"Ag": 15.2, "Au": 18.3, "Ga": 12.9}}, "structure": {"cell": {"a": 4.136, "c": 12.149}, "sites": [["Ag", "2g", 0, 0, 0.3326], ["Au", "1c", 0.5, 0.5, 0], ["Au", "2e", 0, 0.5, 0.5], ["Au", "2h", 0.5, 0.5, 0.3325], ["Au", "4i", 0, 0.5, 0.1633], ["Ga", "1a", 0, 0, 0]], "relaxed_in": "r²SCAN", "starting_structure": "a calculated one from the Alexandria database"}, "ground_state": {"method": "r²SCAN", "program": "our DFT code", "energy_above_hull_meV_per_atom": 31, "magnetic_order": "none"}, "run_times": {"this_property": ["Our DFT code, r²SCAN single point with Bader charges (12 atoms, 432 k-points): 36 s on 4 vCPUs (AMD EPYC)."]}}